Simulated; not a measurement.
{"formula": "Ba3Bi2TeO9", "space_group": "P-3c1", "property": "the band gap in the modified Becke–Johnson potential, a semilocal stand-in for a hybrid", "method": {"name": "the mBJ potential, starting from the crystal as relaxed in r²SCAN", "program": "VASP 6.6.1", "run_in": "mBJ", "in_general": "Tran and Blaha's potential (2009) is made for gaps. It is self-consistent on the ground state's structure and magnetic order, without spin–orbit coupling. In our tests against measured gaps, it erred by 0.2 eV without bias for 29 common s–p semiconductors, where r²SCAN was 0.55 too low. mBJ averaged 0.7 too low for wide-gap insulators, 0.4 for empty d shells and 1.3 for copper(I). Open d shells can be far off. VASP gives the potential and its levels, and our own scripts find the band edges.", "caveats": ["The authors of mBJ fitted its two parameters to the measured band gaps of 23 solids, and this crystal may have been among them."]}, "values": {"band_gap_in_mBJ_in_eV": 3.01, "excess_of_the_least_direct_gap_over_the_band_gap_in_mBJ_in_eV": 0.09}, "structure": {"cell": {"a": 6.212, "c": 14.819}, "sites": [["Ba", "2a", 0, 0, 0.25], ["Ba", "4d", "1/3", "2/3", 0.081], ["Bi", "4d", "1/3", "2/3", 0.3324], ["Te", "2b", 0, 0, 0], ["O", "6f", 0.4459, 0, 0.25], ["O", "12g", 0.0759, 0.2857, 0.9248]], "relaxed_in": "r²SCAN", "starting_structure": "a measured one from the Crystallography Open Database"}, "notes_on_the_results": {"notes": ["Band gap in mBJ, by VASP, on the structure that r²SCAN gave: 3.01 eV, indirect, from a point near k = (0.01, 0.23, 0.08) to Γ. At their nearest, the two edges' k-points lie 0.28 Å⁻¹ apart. The least direct gap is 3.10 eV, at a point near k = (0, 0.29, 0.25). Here k is in the reciprocal axes of the conventional cell.", "The potential's strength c, which follows from the cell's mean of |∇ρ|/ρ, is 1.37. Becke and Johnson's own potential has c = 1.", "Band gap in r²SCAN itself, by our DFT code in the ground state: 2.61 eV, indirect, from a point near k = (0.01, 0.25, 0.11) to Γ."]}, "run_times": {"this_calculation": ["VASP, mBJ ground state and band-edge search (30 atoms, 36 k-points): 17 min on 16 vCPUs (AMD EPYC)."]}}